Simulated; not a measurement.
{"formula": "Nb5GaSn2", "space_group": "I4/mcm", "property": "dilute substitutional solute", "of": {"solute": "Mn"}, "method": {"name": "r²SCAN supercell, relaxed in a fixed cell and corrected for its strain", "program": "dft", "known_error": "In pure non-magnetic metals, plain r²SCAN missed 22 measured heats of solution by 0.13 eV on average and up to 0.5, 32 changes of volume by 0.6 Å³ and up to 3.8, with transition metals' the worst, and 18 bindings with a vacancy by 0.07 eV and up to 0.2, and all three heats at saturation were 0.3 to 0.7 eV too high; no compound was checked."}, "notes": ["One atom of Mn took the place of one of Nb or Ga or Sn in a supercell of 48 atoms that repeats every 10.7 Å, and the atoms were relaxed in the fixed cell. Each of four unlike sites was calculated.", "An element's sites are numbered in the order in which the structure lists them.", "The values leave out spin–orbit coupling."], "structure": {"cell": {"a": 10.676, "c": 5.154}, "sites": [["Nb", "4b", 0, 0.5, 0.25], ["Nb", "16k", 0.0711, 0.217, 0], ["Ga", "4a", 0, 0, 0.25], ["Sn", "8h", 0.1685, 0.6685, 0]], "relaxed_in": "r²SCAN", "starting_structure": "a measured one from the Crystallography Open Database"}, "values": {"replaces": "Nb", "site": ["Nb", "4b", 0, 0.5, 0.25], "heat_of_solution_from_its_element_eV": 0.14, "chemical_potential_of_the_replaced_atom_for_that_heat_from_its_element_eV": -0.39, "heat_of_solution_at_saturation_eV": 0.23, "change_of_volume_Å3_per_solute_atom": -2.9, "solute_moment_μB": 3.5}, "ground_state": {"method": "r²SCAN", "program": "dft", "energy_above_hull_meV_per_atom": 0, "magnetic_order": "none"}, "notes_on_the_results": {"notes": ["Its heat of solution on Nb1 is 0.14 eV, counted from antiferromagnetic δ-Mn (space group Im-3m, lower in r²SCAN than its usual form). That is for the growth of the host that favours the solute most, with a chemical potential, counted from the element at 0 K, of −0.39 eV for Nb, in equilibrium with elemental Sn and solid Nb₃Ga₂ from the Materials Project. The heat would be 0.42 eV on Nb2, 0.58 eV on Ga and 0.72 eV on Sn, in the growth that favours each. So those differences needn't be site preferences. The Mn prefers the site of Nb1 to that of Ga by 0.83 eV where the host is grown poorest in Nb, and the site of Nb1 to that of Ga by 0.33 eV where it is poorest in Ga or Sn. At saturation the heat on Nb1 is 0.23 eV, with chemical potentials, counted from the elements at 0 K, of −0.05 eV for Mn and −0.34 eV for Nb, in equilibrium with solid Nb₃Ga₂ from the Materials Project, solid Mn₃Sn (structure by analogy) and solid Mn₃Sn₂ from the Materials Project. That heat depends on how stable solid Mn₃Sn really is, for which only a predicted structure was used. The higher the heat at saturation, the less dissolves.", "With the Mn on Nb1, relaxing moves the nearest atoms: 2 Nb by 0.04 Å outwards; 4 Sn by 0.07 Å inwards. The Mn stays on the site, and as nearest neighbours has 2 Nb at 2.61 Å and 4 Sn at 2.78 Å. By the cell's stress and the host's bulk modulus, each atom of Mn would shrink the crystal by 2.9 Å³, or 16% of a mean atom's volume. The Mn has a moment of 3.48 μB. A real solute's may fluctuate or be screened, which this calculation can't show, and its size and heat depend on it. The cell has a net moment of 2.34 μB, along the solute's. The host's largest moments, up to 0.23 μB, are on 2 Nb at 2.6 Å from the solute's site.", "On Nb2 the Mn would change the volume by −1.3 Å³, has a moment of 3.79 μB, and has 2 Ga at 2.72 Å, 4 Sn at 2.76 to 3.03 Å and 3 Nb at 3.04 to 3.23 Å. On Ga it would change the volume by +0.5 Å³, has a moment of 3.08 μB, and has 2 Ga at 2.55 Å and 8 Nb at 2.74 Å. On Sn it would change the volume by −5.3 Å³, has a moment of 3.46 μB, and has 10 Nb at 2.73 to 3.00 Å.", "No site between the atoms was calculated. Each cell was relaxed again after the Mn had been pushed 0.3 Å off its place, so that no symmetry could hold it. That gained no more than 0.02 eV. A lower form may still have been missed. Zero-point motion and the entropy of vibrations are left out."]}, "run_times": {"this_property": ["Choice of a supercell: 3 s on 16 vCPUs (AMD EPYC).", "r²SCAN single point, 11 runs: from 23 s (48 atoms, 16 k-points, spin-polarised) to 11 min (48 atoms, 200 k-points, spin-polarised) on 16 vCPUs, summing to 31 min.", "r²SCAN relaxation in a fixed cell, 16 runs (48 atoms, 16 k-points): from 16 s (4 steps) to 95 s (spin-polarised, 5 steps) on 16 vCPUs, summing to 13 min.", "Together these used 12 vCPU-hours.", "Its runs, timed or not, include those on the perfect crystal, but not any shared ones behind its elements' energies and its competing phases."]}}